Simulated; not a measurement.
{"formula": "MoCrPt6", "space_group": "P4/mmm", "property": "optical response and colour of a metal", "method": {"name": "r²SCAN", "program": "dft", "known_error": "In our tests on 21 metals, its reflectance near 633 nm missed the measured one by 4 percentage points in the median, but by 19 to 28 in copper, TiN and AuAl₂, and in an earlier test by 38 in VN."}, "notes": ["The spectrum is that of independent particles, without local fields or spin–orbit coupling. The free electrons' damping isn't calculated, but taken as 0.1 eV. The transitions between bands are smeared by 0.1 eV, and their lifetimes, which would smooth peaks and dips, are left out.", "A reflectance is a flat surface's at normal incidence, and the colour is that of its mirror reflection in daylight. They and ε are means over polarisations. The film is free-standing and has that mean ε, and the sunlight is AM1.5G. The sphere is far smaller than the wavelength, and a value for a range is a mean over photon energy. The dip is the lowest clear local minimum from 390 to 750 nm, and its place is only rough.", "These are the figures of the magnetic order that is given, and can change much with that order. The plasma energy and colour can be far off if the moments are false.", "The lowest plasmon is taken as the first energy at which ε₁ rises through zero with an ε₂ under 2, or under 5 if that zero is sharp.", "The remaining notes are on the crystal's structure and ground state.", "r²SCAN puts the magnetic metals Cr, Fe and Co too low in energy beside many of their compounds, so one that has been made can seem unstable, most of all where that element is among its competing phases.", "r²SCAN can give a metal moments that are too large, or that the real one lacks, and can choose the wrong order."], "values": {"unscreened_plasma_energy_of_free_electrons_eV": 3.97, "least_unscreened_plasma_energy_over_polarisations_eV": 2.9, "polarisation_of_plasmon_and_onset": "across c", "lowest_plasmon_eV": null, "interband_onset_eV": null, "reflectance_percent": {"450 nm": 64, "550 nm": 63, "633 nm": 61, "650 nm": 62}, "permittivity_at_633_nm": {"ε1": -1.8, "ε2": 30}, "dip_in_reflectance": {"wavelength_nm": 600, "reflectance_percent": 60}, "interband_ε2": {"0.5 eV": 96, "0.75 eV": 114, "1 eV": 67, "1.25 eV": 47, "1.5 eV": 38, "2 eV": 30, "3 eV": 21, "5 eV": 6.3}, "plasmonic_quality_−ε1/ε2_at_633_nm": 0.06, "colour_CIELAB": {"L*": 83, "a*": -2, "b*": -2, "C*": 2}, "sunlight_absorbed_by_an_opaque_piece_percent": 33, "daylight_through_a_10_nm_film_percent": 12, "width_of_hyperbolic_range_eV": 0.0, "absorption_of_a_small_sphere_in_water_um2_per_um3": {"400 to 700 nm": 9.3, "700 to 1350 nm": 3.3}, "mean_interband_ε2_from_800_to_2500_nm": 72}, "structure": {"cell": {"a": 3.919, "c": 7.868}, "sites": [["Mo", "1a", 0, 0, 0], ["Cr", "1b", 0, 0, 0.5], ["Pt", "1c", 0.5, 0.5, 0], ["Pt", "1d", 0.5, 0.5, 0.5], ["Pt", "4i", 0, 0.5, 0.2461]], "relaxed_in": "r²SCAN", "starting_structure": "a calculated one from the Alexandria database"}, "ground_state": {"method": "r²SCAN", "program": "dft", "energy_above_hull_meV_per_atom": 25, "magnetic_order": "ferromagnetic"}, "notes_on_the_results": {"notes": ["The free electrons' plasma energy is 3.97 eV (4.4 across c and 2.9 along c). The plasmon is given for light polarised across c, where the crystal conducts best. That polarisation's ε₁ first rises through zero at 8.67 eV, but with an ε₂ of 3.9 that is too damped to count as a plasmon. With such a loss a zero counts only if its width is under a fifth of its energy, and this one's width is 7.37 eV. That polarisation has no plasmon up to 24 eV.", "For light polarised across c, the ε₂ of the transitions between bands is already over 1 at 0.3 eV, the lowest energy that is looked at, so no onset is given.", "At 633 nm, by axis, ε is −3.6 + 31i across c and 1.7 + 28i along c. Depending on the polarisation, it reflects 63% across c and 58% along c, a contrast of 4 points by the unrounded values.", "The absorption of a small sphere of it in water has no strong, clear peak between 0.5 and 5 eV, but rises to 79 μm² per μm³ by 5 eV. The sphere's plasmon needs ε₁ near −3.5 and a small ε₂.", "From 0.3 eV, the lowest energy that is looked at, to 0.80 eV, ε₁ is negative for one polarisation and positive for another, and that is the widest of several such stretches. But to count as hyperbolic it has to be larger in size than ε₂ in both, and no such range is 0.05 eV wide. Within that stretch it comes nearest at 0.37 eV, where ε is −94 + 161i across c and 65 + 107i along c."]}, "run_times": {"this_property": ["r²SCAN single point with independent-particle optics (8 atoms, 784 k-points, 196-point k-mesh for the optics, 151 bands, k·p interpolation between the k-points, spin-polarised): 2.1 min on 4 vCPUs (AMD EPYC)."]}}